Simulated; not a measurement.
{"formula": "CaY3Cu4", "space_group": "R-3m", "property": "orbital make-up of the electronic states", "method": {"name": "r²SCAN, with Löwdin's projections of the states", "program": "our DFT code", "known_error": "In our tests on 61 crystals, our DFT code and VASP agreed within 0.05 eV on a centre and 1 point on a share nine times in ten, but another choice of orbitals often changes a share by 10 to 60% of itself, and typically moves a centre by 0.1 eV, or by 0.3 for an early metal's d and 0.7 for a metal's p."}, "notes": ["Our DFT code projects the states on free atoms' orbitals, made orthogonal by Löwdin's method, and our own script averages over energy, so counts and shares are approximate.", "A shell's centre is the mean energy of the middle 80% of its filled states, over all its element's atoms, and its marks are the means around their 10% and 90% points. Its count includes its share of the bonds, so a formally empty shell has one too.", "Energies are from the Fermi level, and states are counted down to −12 eV, or −17 for Y 4d. A shell may have gaps between its marks, so its centre is a mean and needn't be a level. Weight in a distant band can pull a mark far out, and the centre too.", "Densities of states are of both spins, and are converged to about 5%, except beside narrow peaks and in dips. Those at the Fermi level are averaged over about 0.1 eV, so beside a steep edge they take in its tail.", "The rest of the states lies in shells that aren't named, such as most elements' outer s, or in no orbital, as between the atoms. Most metals' empty p shells aren't projected on, so their neighbours' counts and shares take in part of that weight.", "The empty d shell of Ca is projected on for the shares, and not for the counts.", "The d shells of Ca and Y are wide enough to take in part of the neighbours' states, so their weight in the filled states and at the Fermi level can be too high."], "values": {"filled_shells": {"Y 4d": {"electrons_per_atom": 2.3, "centre_eV": -1.88, "lower_mark_eV": -3.9, "upper_mark_eV": -0.2}, "Cu 3d": {"electrons_per_atom": 9.7, "centre_eV": -3.07, "lower_mark_eV": -3.4, "upper_mark_eV": -2.6}}, "states_at_the_fermi_level_per_eV_per_atom": 0.58, "mean_states_per_eV_per_atom_in_ranges_from_the_fermi_level": {"−1.5 to 0 eV": 0.53, "−0.3 to 0 eV": 0.7, "0 to 0.3 eV": 0.56, "0 to 1.5 eV": 0.73}, "shares_at_the_fermi_level_percent": {"Y 4d": 52, "Ca 3d": 10, "Cu 3d": 8, "the rest": 30}, "states_at_the_fermi_level_per_eV_per_atom_of_its_element": {"Ca 3d": 0.44, "Y 4d": 0.81, "Cu 3d": 0.093}}, "structure": {"cell": {"a": 4.903, "c": 24.126}, "sites": [["Ca", "3a", 0, 0, 0], ["Y", "3b", 0, 0, 0.5], ["Y", "6c", 0, 0, 0.2514], ["Cu", "6c", 0, 0, 0.129], ["Cu", "6c", 0, 0, 0.3784]], "relaxed_in": "r²SCAN", "starting_structure": "a calculated one from the Alexandria database"}, "ground_state": {"method": "r²SCAN", "program": "our DFT code", "energy_above_hull_meV_per_atom": 51, "magnetic_order": "none"}, "notes_on_the_results": {"notes": ["Within 1.5 eV of the Fermi level the density of states, per eV and atom and averaged over about 0.1 eV, is highest (1.00) at +1.00 eV. It stays above half of that from −1.03 to +1.48 eV. Within 1.5 eV of the Fermi level it is lowest (0.18) at the lower end of that range."]}, "run_times": {"this_property": ["Our DFT code, r²SCAN single point with density of states, 2 runs (8 atoms, 9×9×9 k-mesh, 16×16×16 k-mesh for the density of states): 31 to 32 s each on 16 vCPUs (AMD EPYC).", "Of these, the runs added for the analysis of the shells (methods run: r²SCAN) used 8.5 vCPU-minutes.", "Of these, the runs added for the analysis of the Fermi level (methods run: r²SCAN) used 8.3 vCPU-minutes.", "A calculation may also rest on runs that weren't added for it."]}}